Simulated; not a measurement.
{"formula": "Zr2MnIn", "space_group": "Pmma", "property": "altermagnetism and spin splitting", "method": {"name": "r²SCAN", "program": "dft", "known_error": "Its classing of a given order agreed with a second analysis for all 137 antiferromagnets in our tests, so it is as sure as the calculated order and structure."}, "notes": ["These values belong to the calculated collinear order, which may well not be the real one, and another order would have others.", "The remaining notes are on the crystal's structure and ground state.", "r²SCAN can give a metal moments that are too large, or that the real one lacks, and can choose the wrong order."], "caution": "The crystal's structure or ground state is in some doubt; see the notes after the results.", "values": {"is_altermagnet": false, "largest_spin_moment_within_a_sphere_μB": 3.65}, "structure": {"cell": {"a": 4.798, "b": 6.734, "c": 5.126}, "sites": [["Zr", "4k", 0.25, 0.2267, 0.2134], ["Mn", "2e", 0.25, 0, 0.6645], ["In", "2f", 0.25, 0.5, 0.7162]], "relaxed_in": "r²SCAN", "starting_structure": "a calculated one from the Alexandria database"}, "ground_state": {"method": "r²SCAN", "program": "dft", "energy_above_hull_meV_per_atom": 104, "magnetic_order": "antiferromagnetic", "kind_of_order_is_decided_in_this_method": false}, "notes_on_the_results": {"notes": ["In the calculated order, spins are parallel out to 2.93 Å, and opposed in all of the Mn–Mn pairs at 4.19 Å and in none at 4.80 Å. The real crystal's pattern can be another.", "It isn't an altermagnet, since a translation takes one spin's atoms to the other's, which makes the two spins' bands the same at every k-point. None of the orders that were searched is one.", "The remaining notes are on the crystal's structure and ground state.", "The crystal's relaxation began in space group P4/mmm with 4 atoms in the primitive cell, and didn't keep that symmetry.", "The magnetic order is undecided, since the orders that were compared may have ended in different structures or states.", "Against the structure on which the magnetic orders were first compared, the lowest one's relaxation strains the crystal by up to 6.8% and shifts atoms by up to 0.41 Å."]}}